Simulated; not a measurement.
{"formula": "CsBa2Br5", "space_group": "P2_1/c", "property": "orbital make-up of the electronic states", "method": {"name": "r²SCAN+rVV10, with Löwdin's projections of the states", "program": "our DFT code", "known_error": "In our tests on 61 crystals, our DFT code and VASP agreed within 0.05 eV on a centre and 1 point on a share nine times in ten, but another choice of orbitals often changes a share by 10 to 60% of itself, and typically moves a centre by 0.1 eV, or by 0.3 for an early metal's d and 0.7 for a metal's p."}, "notes": ["Our DFT code projects the states on free atoms' orbitals, made orthogonal by Löwdin's method, and our own script averages over energy, so counts and shares are approximate.", "A shell's centre is the mean energy of the middle 80% of its filled states, over all its element's atoms, and its marks are the means around their 10% and 90% points. Its count includes its share of the bonds, so a formally empty shell has one too.", "Energies are from the valence-band top, and states are counted down to −17 eV. A shell may have gaps between its marks, so its centre is a mean and needn't be a level. Weight in a distant band can pull a mark far out, and the centre too.", "The shares of the highest filled and the lowest empty state are means over any states that are degenerate with them. Those within 0.3 eV can differ, since a flatter band nearby can outweigh that state.", "The rest of the states lies in shells that aren't named, such as most elements' outer s, or in no orbital, as between the atoms. At the lowest empty state it is so large that the named shells are a poor description. Most metals' empty p shells aren't projected on, so their neighbours' counts and shares take in part of that weight.", "The empty d shell of Ba is projected on for the shares, and not for the counts.", "The empty d shell of Cs isn't projected on, so the other atoms' shares take in part of that weight.", "The d shell of Ba is wide enough to take in part of the neighbours' states, so its weight in the filled states can be too high.", "These states are calculated without spin–orbit coupling, which would split Ba 5p, Br 4p and Cs 5p.", "The remaining notes are on the crystal's structure and ground state.", "The gap of a halide in r²SCAN+rVV10 is typically 25 to 35% too narrow, by our tests."], "structure": {"cell": {"a": 9.981, "b": 8.63, "c": 13.648, "beta": 90.19}, "sites": [["Cs", "4e", 0.0096, 0.0613, 0.3336], ["Ba", "4e", 0.2502, 0.573, 0.4906], ["Ba", "4e", 0.4981, 0.0352, 0.324], ["Br", "4e", 0.0415, 0.1812, 0.077], ["Br", "4e", 0.2728, 0.6887, 0.7217], ["Br", "4e", 0.2822, 0.5436, 0.9987], ["Br", "4e", 0.2847, 0.1611, 0.8089], ["Br", "4e", 0.4589, 0.1674, 0.0946]], "relaxed_in": "r²SCAN+rVV10", "starting_structure": "a measured one from the Crystallography Open Database"}, "values": {"filled_shells": {"Cs 5p": {"electrons_per_atom": 6.0, "centre_eV": -6.48, "lower_mark_eV": -6.6, "upper_mark_eV": -6.4}, "Ba 5p": {"electrons_per_atom": 6.0, "centre_eV": -11.06, "lower_mark_eV": -11.6, "upper_mark_eV": -10.8}, "Br 4p": {"electrons_per_atom": 5.8, "centre_eV": -0.98, "lower_mark_eV": -1.8, "upper_mark_eV": -0.3}}, "shares_within_0.3_eV_of_the_valence_band_top_percent": {"Br 4p": 96, "Ba 5d": 2, "the rest": 2}, "shares_within_0.3_eV_of_the_conduction_band_bottom_percent": {"Ba 5d": 74, "Br 4p": 5, "the rest": 22}, "shares_of_the_highest_filled_state_percent": {"Br 4p": 97, "Ba 5d": 1, "the rest": 2}, "shares_of_the_lowest_empty_state_percent": {"Ba 5d": 54, "Br 4p": 3, "the rest": 43}}, "ground_state": {"method": "r²SCAN+rVV10", "program": "our DFT code", "energy_above_hull_meV_per_atom": 0, "magnetic_order": "none"}, "notes_on_the_results": {"notes": ["The highest energy at which Cs 5p holds most of the states is −6.35 eV, and the next band begins 4.20 eV above that. The highest energy at which Ba 5p holds most of the states is −10.65 eV, and the next band begins 4.00 eV above that."]}, "run_times": {"this_property": ["Our DFT code, r²SCAN+rVV10 single point with density of states, 2 runs (32 atoms, 3×3×3 k-mesh, 168-point k-mesh for the density of states): 1.8 to 2.6 min each on 16 vCPUs (AMD EPYC).", "Of these, the runs added for the analysis of the shells (methods run: r²SCAN+rVV10) used 41 vCPU-minutes.", "Of these, the runs added for the analysis of the band edges (methods run: r²SCAN+rVV10) used 29 vCPU-minutes.", "A calculation may also rest on runs that weren't added for it."]}}